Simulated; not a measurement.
{"formula": "Ag3SbSe4", "space_group": "Pmn2_1", "property": "relaxed structure and formation energy", "method": {"name": "r²SCAN+rVV10", "program": "dft", "known_error": "On compounds with a large volume per atom in our tests, it missed measured formation enthalpies by 0.06 eV per atom and volumes by 1.7% on average. Its competing phases and elements may have used any of our builds. Put on one zero, their energies agreed within 0.13 meV per atom in nine of ten, but about one magnetic run in fifty ended in another state."}, "notes": ["The values with spin–orbit coupling rest on a further run, with no atom moved. All the others leave it out.", "The hull is built from a list of measured and predicted phases of these elements, in the same method. Most of those were relaxed by a learned potential and then loosely by DFT, which in a few left the potential's cell as it was.", "In our tests the cohesive energies of 22 transition metals missed by 0.4 eV per atom on average, and a compound carries its elements' errors in proportion.", "A label such as Ag1 counts that element's sites, in the structure's order.", "The formation energy is relative to fcc Ag, rhombohedral Sb and trigonal Se.", "r²SCAN+rVV10 puts Cu's and Ag's filled d levels too high, so such a compound's gap is typically 0.6 to 1.1 eV too narrow, and can close."], "caution": "Some of these results are doubtful; see the notes after them.", "structure": {"cell": {"a": 8.137, "b": 7.531, "c": 6.805}, "sites": [["Ag", "2a", 0, 0.1641, 0], ["Ag", "4b", 0.203, 0.2804, 0.3669], ["Sb", "2a", 0, 0.8039, 0.3981], ["Se", "2a", 0, 0.0964, 0.5783], ["Se", "2a", 0, 0.8192, 0.0285], ["Se", "4b", 0.2454, 0.6238, 0.5025]], "relaxed_in": "r²SCAN+rVV10", "before_relaxation": {"source": "a guess, made by putting other elements into another crystal's structure, and relaxing or resizing it with learned potentials", "space_group": "Pmn2_1", "cell": {"a": 8.387, "b": 7.426, "c": 7.023}, "sites": [["Ag", "2a", 0, 0.1452, 0], ["Ag", "4b", 0.2288, 0.3094, 0.4464], ["Sb", "2a", 0, 0.8198, 0.4657], ["Se", "2a", 0, 0.13, 0.6124], ["Se", "2a", 0, 0.8063, 0.1068], ["Se", "4b", 0.2456, 0.6506, 0.5776]]}}, "values": {"formation_energy_eV_per_atom": -0.123, "energy_above_hull_meV_per_atom": 46, "cohesive_energy_eV_per_atom": 3.01, "band_gap_eV": 0.34, "gap_is_direct": true, "least_direct_gap_eV": 0.34, "density_g_per_cm3": 6.06, "volume_Å3_per_atom": 26.06, "magnetic_order": "none", "formation_energy_with_spin_orbit_eV_per_atom": -0.12, "band_gap_with_spin_orbit_eV": 0.33, "least_direct_gap_with_spin_orbit_eV": 0.33, "dimensions_of_bonding": 3, "is_polar": true, "nearest_neighbours_Å": {"Sb–Se": 2.52, "Ag–Se": 2.59}, "neighbours": {"Ag1": "4 Se (1 at 2.61, 2 at 2.62 and 1 at 2.91 Å) and 2 Ag at 3.12 Å [AgSe₄, with angles of 84, 97, 105 and 127°]", "Ag2": "4 Se at 2.59 to 2.77 Å and 2 Ag at 3.12 and 3.30 Å [AgSe₄, with angles of 91 to 141°]", "Sb": "4 Se at 2.52 Å [SbSe₄ tetrahedron, angles 105 to 116°]", "Se1": "1 Sb at 2.52 Å and 3 Ag (2 at 2.59 and 1 at 2.91 Å)", "Se2": "1 Sb at 2.52 Å and 3 Ag (1 at 2.61 and 2 at 2.76 Å)", "Se3": "1 Sb at 2.52 Å and 3 Ag (2 at 2.62 and 1 at 2.77 Å)"}, "shortest_distances_of_other_pairs_Å": {"Ag–Sb": 3.83}, "lowest_mixture_of_other_formulas": [{"formula": "AgSbSe2", "space_group": "C2/c", "share_of_atoms": 0.5, "formation_energy_eV_per_atom": -0.231, "structure_is_by_analogy": true}, {"formula": "AgSe2", "space_group": "Pa-3", "share_of_atoms": 0.25, "formation_energy_eV_per_atom": -0.088, "structure_is_by_analogy": true}, {"formula": "Ag2Se", "space_group": "P2_12_12_1", "share_of_atoms": 0.25, "formation_energy_eV_per_atom": -0.125, "structure_is_from": "the Materials Project"}], "energy_above_that_mixture_meV_per_atom": 46}, "notes_on_the_results": {"notes": ["DFT reaches this structure both by itself and after a learned potential has taken the relaxation's first steps. No distortion of lower symmetry was looked for, except any that an order of spins or orbitals brings, so the crystal may be unstable against one.", "With a gap as narrow as this crystal's, r²SCAN+rVV10 can put the wrong valley lowest, as it does in Ge.", "The crystal's relaxation moved far from the starting structure.", "Through its 4 Se, each Ag shares corners with 8 Ag (Ag–Se–Ag 73 to 132°) and 4 Sb. Through its 4 Se, Sb shares corners with 12 Ag.", "Another structure of this formula, one built by analogy with a form of Cu₃SbSe₄, in space group I-42m, lies 7 meV per atom above the crystal.", "No moments survive from a start with parallel spins.", "The band gap is direct, at Γ.", "Spin–orbit coupling changes the gap by at most a third, and on average narrows the direct gaps by under a third of the least one, so the bands are taken not to be inverted by it. Its band edges weren't searched for again with spin–orbit coupling, so its gap with that may be too wide."]}, "run_times": {"relaxation_and_ground_state": ["The learned potential PET-MAD, first guess at the structure, which DFT may not use (16 atoms): 17 s on 4 vCPUs (AMD EPYC).", "r²SCAN+rVV10 single point, 5 runs (16 atoms): from 23 s (36 k-points, light settings) to 50 s (24 k-points, spin-polarised) on 4 vCPUs (AMD EPYC), summing to 3.1 min.", "r²SCAN+rVV10 single point, 3 runs (16 atoms): from 17 s (96 k-points) to 21 s (128 k-points) on 16 vCPUs (AMD EPYC), summing to 57 s.", "r²SCAN+rVV10 relaxation, 2 runs (16 atoms): 24 s (48 k-points, 6 steps) and 34 s (36 k-points, 9 steps) on 16 vCPUs (AMD EPYC).", "r²SCAN+rVV10 single point with band energies (16 atoms, 54 k-points, bands at 63 k-points): 24 s on 16 vCPUs (AMD EPYC).", "r²SCAN+rVV10 single point with band energies, 2 runs (16 atoms, 54 k-points): 43 s (bands at 9 k-points) and 43 s (bands at 7 k-points) on 4 vCPUs (AMD EPYC).", "r²SCAN+rVV10+SOC single point with band energies (16 atoms, 36 k-points, bands at 13 k-points): 49 s on 16 vCPUs (AMD EPYC).", "Together these used 69 vCPU-minutes."]}}